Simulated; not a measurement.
{"formula": "DyFeSi", "space_group": "P4/nmm", "property": "Bader charges", "method": {"name": "r²SCAN, with Bader's analysis of the density", "program": "our DFT code", "known_error": "In our tests on ten compounds of lanthanides with 4f in the core, our DFT code's charge on the lanthanide was 0.03 to 0.08 e higher than VASP's, and no other element's differed by more."}, "notes": ["A Bader charge is not an oxidation state: in a salt it's usually smaller, and in an alloy it also counts how the atoms share the space.", "Our own script averages the atoms' charges, and gives any maximum of the density on a bond between two like atoms of a non-metal or metalloid to those atoms.", "Electrons between the atoms, as in an electride, count as an atom's unless the density has a maximum there.", "The remaining notes are on the crystal's structure and ground state.", "Dy is calculated as trivalent, with its 4f electrons held in the core, so their moment and levels are left out. Its PAW file is pslibrary's, regenerated with an added f projector that was set by agreement with VASP.", "r²SCAN puts the magnetic metals Cr, Fe and Co too low in energy beside many of their compounds, so one that has been made can seem unstable, most of all where that element is among its competing phases.", "r²SCAN can give a metal moments that are too large, or that the real one lacks, and can choose the wrong order."], "caution": "The crystal's structure or ground state is in some doubt; see the notes after the results.", "values": {"mean_charges_e": {"Dy": 1.41, "Fe": -0.18, "Si": -1.23}, "mean_basin_volumes_Å3": {"Dy": 18.1, "Fe": 13.3, "Si": 22.6}}, "structure": {"origin_choice": 2, "cell": {"a": 4.058, "c": 6.561}, "sites": [["Dy", "2c", 0.25, 0.25, 0.3233], ["Fe", "2a", 0.75, 0.25, 0], ["Si", "2c", 0.25, 0.25, 0.8019]], "relaxed_in": "r²SCAN", "starting_structure": "a calculated one from the Materials Project"}, "ground_state": {"method": "r²SCAN", "program": "our DFT code", "energy_above_hull_meV_per_atom": 49, "magnetic_order_without_4f_moments": "antiferromagnetic"}, "notes_on_the_results": {"notes": ["The remaining notes are on the crystal's structure and ground state.", "Learned potentials relaxed some other structures of this formula and put them higher, and DFT didn't calculate them, so one may still be lower.", "In its magnetic order, a distortion strains the crystal by up to 0.7%, which is averaged out in the structure that is given."]}, "run_times": {"this_property": ["Our DFT code, r²SCAN single point with Bader charges (12 atoms, 432 k-points, spin-polarised): 45 s on 16 vCPUs (AMD EPYC)."]}}